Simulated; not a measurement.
{"formula": "Hf2Zn3Ga", "space_group": "Fmmm", "property": "orbital make-up of the electronic states", "method": {"name": "r²SCAN, with Löwdin's projections of the states", "program": "our DFT code", "known_error": "In our tests on 61 crystals, our DFT code and VASP agreed within 0.05 eV on a centre and 1 point on a share nine times in ten, but another choice of orbitals often changes a share by 10 to 60% of itself, and typically moves a centre by 0.1 eV, or by 0.3 for an early metal's d and 0.7 for a metal's p."}, "notes": ["Our DFT code projects the states on free atoms' orbitals, made orthogonal by Löwdin's method, and our own script averages over energy, so counts and shares are approximate.", "A shell's centre is the mean energy of the middle 80% of its filled states, over all its element's atoms, and its marks are the means around their 10% and 90% points. Its count includes its share of the bonds, so a formally empty shell has one too.", "In our tests against measurement (in arXiv:1505.05245 and arXiv:2007.11150), r²SCAN put the d states of Zn and Cd 1.6 to 3.2 eV too high.", "Energies are from the Fermi level, and states are counted down to −17 eV. A shell may have gaps between its marks, so its centre is a mean and needn't be a level. Weight in a distant band can pull a mark far out, and the centre too.", "Densities of states are of both spins, and are converged to about 5%, except beside narrow peaks and in dips. Those at the Fermi level are averaged over about 0.1 eV, so beside a steep edge they take in its tail.", "The rest of the states lies in shells that aren't named, such as most elements' outer s, or in no orbital, as between the atoms. Most metals' empty p shells aren't projected on, so their neighbours' counts and shares take in part of that weight.", "These states are calculated without spin–orbit coupling, which would split Hf 5d."], "values": {"filled_shells": {"Hf 5d": {"electrons_per_atom": 3.5, "centre_eV": -2.15, "lower_mark_eV": -6.4, "upper_mark_eV": -0.3}, "Zn 3d": {"electrons_per_atom": 9.9, "centre_eV": -7.5, "lower_mark_eV": -8.0, "upper_mark_eV": -7.0}, "Ga 4s": {"electrons_per_atom": 1.2, "centre_eV": -7.25, "lower_mark_eV": -9.4, "upper_mark_eV": -3.4}, "Ga 4p": {"electrons_per_atom": 3.1, "centre_eV": -3.11, "lower_mark_eV": -7.0, "upper_mark_eV": -0.9}}, "states_at_the_fermi_level_per_eV_per_atom": 0.37, "mean_states_per_eV_per_atom_in_ranges_from_the_fermi_level": {"−1.5 to 0 eV": 0.55, "−0.3 to 0 eV": 0.45, "0 to 0.3 eV": 0.34, "0 to 1.5 eV": 0.29}, "shares_at_the_fermi_level_percent": {"Hf 5d": 76, "Ga 4p": 5, "Zn 3d": 2, "the rest": 16}, "states_at_the_fermi_level_per_eV_per_atom_of_its_element": {"Hf 5d": 0.86, "Zn 3d": 0.017, "Ga 4s": 0.005, "Ga 4p": 0.12}}, "structure": {"cell": {"a": 6.316, "b": 8.518, "c": 14.743}, "sites": [["Hf", "8f", 0.25, 0.25, 0.25], ["Hf", "8g", 0.2484, 0, 0], ["Zn", "8i", 0, 0, 0.1657], ["Zn", "16m", 0, 0.2487, 0.0827], ["Ga", "8i", 0, 0, 0.3337]], "relaxed_in": "r²SCAN", "starting_structure": "a calculated one from the Alexandria database"}, "ground_state": {"method": "r²SCAN", "program": "our DFT code", "energy_above_hull_meV_per_atom": 0, "magnetic_order": "none"}, "notes_on_the_results": {"notes": ["Within 1.5 eV of the Fermi level the density of states, per eV and atom and averaged over about 0.1 eV, is highest (0.65) at −0.70 eV. It stays above half of that from −2.63 to +0.23 eV, which reaches beyond those 1.5 eV. Within 1.5 eV of the Fermi level it is lowest (0.22) at +0.90 eV."]}, "run_times": {"this_property": ["Our DFT code, r²SCAN single point with density of states (12 atoms, 8×8×8 k-mesh, 14×14×14 k-mesh for the density of states): 65 s on 16 vCPUs (AMD EPYC)."]}}